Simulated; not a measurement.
{"formula": "Fe4RuIr5", "space_group": "P4/mmm", "property": "relaxed structure and formation energy", "method": {"name": "r²SCAN", "program": "dft", "known_error": "On magnetic metals in our tests, it missed measured formation enthalpies by 0.08 eV per atom and volumes by 2% on average. Its competing phases and elements may have used any of our builds. Put on one zero, their energies agreed within 0.13 meV per atom in nine of ten, but about one magnetic run in fifty ended in another state."}, "notes": ["A learned potential took the relaxation's first steps, and DFT finished it. No distortion of lower symmetry was looked for, except any that an order of spins or orbitals brings, so the crystal may be unstable against one.", "The values with spin–orbit coupling rest on a further run, with no atom moved and the spins started along c. All the others leave it out.", "The hull is built from a list of measured and predicted phases of these elements, in the same method. Most of those were relaxed by a learned potential and then loosely by DFT, which in a few left the potential's cell as it was.", "In our tests the cohesive energies of 22 transition metals missed by 0.4 eV per atom on average, and a compound carries its elements' errors in proportion.", "The states at the Fermi level are averaged over about 0.1 eV.", "A label such as Fe1 counts that element's sites, in the structure's order.", "The formation energy is relative to ferromagnetic bcc Fe, hcp Ru and fcc Ir.", "Our list of phases has no other structure of this formula, so none was compared.", "r²SCAN puts the magnetic metals Cr, Fe and Co too low in energy beside many of their compounds, so one that has been made can seem unstable, most of all where that element is among its competing phases. In our tests, the formation energies of CoSb, Co₂P, Zr₂Co, HfCo₂, FeGe, FeSi and Cr₃Si lay about 0.1 to 0.2 eV per atom above measured ones, but those of Pt's alloys with Cr or Fe (CrPt₃, FePt, FePt₃ and Fe₃Pt) lay about as far below.", "r²SCAN can give a metal moments that are too large, or that the real one lacks, and can choose the wrong order."], "structure": {"cell": {"a": 2.746, "c": 17.741}, "sites": [["Fe", "2g", 0, 0, 0.206], ["Fe", "2g", 0, 0, 0.4018], ["Ru", "1a", 0, 0, 0], ["Ir", "1d", 0.5, 0.5, 0.5], ["Ir", "2h", 0.5, 0.5, 0.1047], ["Ir", "2h", 0.5, 0.5, 0.3025]], "relaxed_in": "r²SCAN", "before_relaxation": {"source": "a calculated one from the Alexandria database", "space_group": "P4/mmm", "cell": {"a": 2.695, "c": 18.391}, "sites": [["Fe", "2g", 0, 0, 0.2047], ["Fe", "2g", 0, 0, 0.4017], ["Ru", "1a", 0, 0, 0], ["Ir", "1d", 0.5, 0.5, 0.5], ["Ir", "2h", 0.5, 0.5, 0.1041], ["Ir", "2h", 0.5, 0.5, 0.3037]]}}, "values": {"formation_energy_eV_per_atom": -0.144, "energy_above_hull_meV_per_atom": 27, "cohesive_energy_eV_per_atom": 6.2, "band_gap_eV": 0.0, "states_at_fermi_level_per_eV_per_atom": 0.6, "unenhanced_sommerfeld_coefficient_mJ_per_K2_per_mol_of_atoms": 1.42, "density_g_per_cm3": 15.96, "volume_Å3_per_atom": 13.37, "magnetic_order": "antiferromagnetic", "kind_of_order_is_decided_in_this_method": true, "net_moment_μB_per_formula_unit": 0.0, "formation_energy_with_spin_orbit_eV_per_atom": -0.143, "band_gap_with_spin_orbit_eV": 0.0, "states_at_fermi_level_with_spin_orbit_per_eV_per_atom": 0.63, "dimensions_of_bonding": 3, "is_polar": false, "nearest_neighbours_Å": {"Fe–Ir": 2.59, "Ru–Ir": 2.69}, "neighbours": {"Fe1": "8 Ir (4 at 2.59 and 4 at 2.65 Å) and 4 Fe at 2.75 Å [cuboctahedron]", "Fe2": "8 Ir (4 at 2.61 and 4 at 2.62 Å) and 4 Fe at 2.75 Å [cuboctahedron]", "Ru": "8 Ir at 2.69 Å and 4 Ru at 2.75 Å [cuboctahedron]", "Ir1": "8 Fe at 2.61 Å and 4 Ir at 2.75 Å [cuboctahedron]", "Ir2": "4 Fe at 2.65 Å, 4 Ru at 2.69 Å and 4 Ir at 2.75 Å [cuboctahedron]", "Ir3": "8 Fe (4 at 2.59 and 4 at 2.62 Å) and 4 Ir at 2.75 Å [cuboctahedron]"}, "shortest_distances_of_other_pairs_Å": {"Fe–Ru": 3.65}, "lowest_mixture_of_other_formulas": [{"formula": "FeIr", "space_group": "Pm-3m", "share_of_atoms": 0.8, "formation_energy_eV_per_atom": -0.2, "structure_is_by_analogy": true}, {"formula": "RuIr", "space_group": "Pmma", "share_of_atoms": 0.2, "formation_energy_eV_per_atom": -0.052, "structure_is_from": "our own calculations"}], "energy_above_that_mixture_meV_per_atom": 27}, "run_times": {"relaxation_and_ground_state": ["The learned potential PET-OMat, first guess at the structure, which DFT may not use (10 atoms): 7 s on 4 vCPUs (AMD EPYC).", "r²SCAN single point, 20 runs: from 14 s (10 atoms, 72 k-points, spin-polarised) to 52 s (10 atoms, 242 k-points, spin-polarised, light settings) on 4 vCPUs (Intel Xeon), summing to 12 min.", "r²SCAN single point, 14 runs (spin-polarised): from 13 s (20 atoms, 162 k-points, light settings) to 52 s (20 atoms, 128 k-points, light settings) on 16 vCPUs, summing to 5.5 min.", "r²SCAN relaxation, 4 runs (spin-polarised): from 35 s (20 atoms, 196 k-points, 6 steps) to 49 s (10 atoms, 288 k-points, 7 steps) on 16 vCPUs, summing to 2.7 min.", "r²SCAN single point with band energies (20 atoms, 324 k-points, bands at 111 k-points, spin-polarised): 47 s on 16 vCPUs (Intel Xeon).", "r²SCAN single point with density of states (20 atoms, 98 k-points, 784-point k-mesh for the density of states, spin-polarised): 54 s on 16 vCPUs (Intel Xeon).", "r²SCAN+SOC single point with density of states (20 atoms, 98 k-points, 784-point k-mesh for the density of states): 79 s on 16 vCPUs (AMD EPYC).", "Together these used 3.8 vCPU-hours."]}}